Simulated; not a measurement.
{"formula": "SrCaP2", "space_group": "P-62m", "property": "Bader charges", "method": {"name": "r²SCAN+rVV10, with Bader's analysis of the density", "program": "our DFT code", "known_error": "In our tests on over 100 crystals, our DFT code's and VASP's mean charges of an element differed by 0.01 e in the median, and by about 0.3 e at most, in perchlorates, where our DFT code's match a calculation with all the electrons."}, "notes": ["A Bader charge is not an oxidation state: in a salt it's usually smaller, and in an alloy it also counts how the atoms share the space.", "Our own script averages the atoms' charges, and gives any maximum of the density on a bond between two like atoms of a non-metal or metalloid to those atoms."], "caution": "The crystal's structure or ground state is in some doubt; see the notes after the results.", "structure": {"cell": {"a": 7.794, "c": 5.924}, "sites": [["Sr", "3f", 0.3618, 0, 0], ["Ca", "3g", 0.6927, 0, 0.5], ["P", "2e", 0, 0, 0.194], ["P", "4h", "1/3", "2/3", 0.3093]], "relaxed_in": "r²SCAN+rVV10", "starting_structure": "a calculated one, made by putting other elements into a structure from the Materials Project or the Crystallography Open Database and relaxing it with the learned potential PET-OMat"}, "values": {"mean_charges_e": {"Sr": 1.41, "Ca": 1.42, "P": -1.41}, "mean_basin_volumes_Å3": {"Sr": 19.9, "Ca": 14.8, "P": 34.6}}, "ground_state": {"method": "r²SCAN+rVV10", "program": "our DFT code", "energy_above_hull_meV_per_atom": 0, "magnetic_order": "none"}, "notes_on_the_results": {"notes": ["The remaining notes are on the crystal's structure and ground state.", "At its size, the gap in r²SCAN+rVV10 is typically 20 to 40% too narrow, by our tests, and can be under half the real one."]}, "run_times": {"this_property": ["Our DFT code, r²SCAN+rVV10 single point with Bader charges (12 atoms, 175 k-points): 43 s on 4 vCPUs (AMD EPYC)."]}}